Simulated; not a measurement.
{"series": "ZrO2 with 2 X on cation sites and 2 anion vacancies, in a cell of 32 formula units, as a (111) film at -2% strain", "what_changes": "the element X", "about": "These values are gathered from the members' own records, and the series may have further members that aren't given here. A pair of members is compared in the methods that have both. The methods disagree on it if two put it in opposite orders, each by more than any stated margin, and it's otherwise too close to tell if one is within that margin. Signs are counted likewise. A percentage is null where the mean size is within the margin. Agreement between methods doesn't show that they're right.", "quantities": [{"quantity": "the tetragonal (P4₂/nmc) phase's energy over that of the polar phase in the film's named orientation, in meV per formula unit"}, {"quantity": "the best-oriented polar phase's energy over that of the polar phase in the film's named orientation, in meV per formula unit"}, {"quantity": "the polar phase's gap, in eV", "methods_and_checks": ["DFT, from structures that the learned potential PET-MAD proposed. Each semilocal functional has its own relaxations, and any other method is a single point on those of r²SCAN+rVV10. A film is a bulk cell, strained from its own composition's stress-free polar phase. The gap counts a defect's level. The nearest checks against measurements follow. The HSE06 gap, against a film of Hf0.5Zr0.5O2: 6% too high on 1 value (mark 10%). This met our marks."], "agreement": {"margin": 0.03, "all methods": {"on_each_pair's_order": {"agree": 0, "disagree": 1}}}}, {"quantity": "the barrier to uniform reversal across the cation planes, in meV per formula unit"}, {"quantity": "the barrier on the lowest free path found, in meV per formula unit"}, {"quantity": "the polarisation that reverses across the cation planes, in μC/cm²", "methods_and_checks": ["DFT, from structures that the learned potential PET-MAD proposed. Each semilocal functional has its own relaxations, and any other method is a single point on those of r²SCAN+rVV10. A film is a bulk cell, strained from its own composition's stress-free polar phase. The nearest checks against measurements follow, for r²SCAN+rVV10. The polarisation by the tetragonal route, against spontaneous ones inferred from Y-doped HfO2 films: 12% off on 3 values (mark 20%). This met our marks. That polarisation, against √3 times the remanent one of (111) HfO2 films with Ce, Y or Zr: 2.1 times as large on 5 values (mark 20%); the changes are 46% off; 2 of 2 go the right way. This missed our marks. A remanent value counts only the part of a film that is polar and switches."], "agreement": {"margin": 0.3, "all methods": {"on_each_pair's_order": {"agree": 1, "disagree": 0}}}}]}